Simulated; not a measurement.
{"formula": "AgPtTeO6", "space_group": "C2/c", "property": "altermagnetism and spin splitting", "method": {"name": "r²SCAN", "program": "dft", "known_error": "Its classing of a given order agreed with a second analysis for all 137 antiferromagnets in our tests, and r²SCAN overstated the largest splitting by 40% in the one metal that we set against photoemission (Yang et al., arXiv:2405.12575)."}, "notes": ["These values belong to the calculated collinear order, which may well not be the real one, and another order would have others.", "In the calculated order, spins are opposed in all of the Ag–Ag pairs at 4.83 Å and in none at 5.17 Å. The real crystal's pattern can be another.", "A mean splitting is over a k-mesh with points where symmetry allows no splitting, which in our tests made it typically 5% too low, and can hide most of a small one.", "The remaining notes are on the crystal's structure and ground state.", "r²SCAN can choose the wrong magnetic order, or give one to a crystal that really has none."], "caution": "The crystal's structure or ground state is in some doubt; see the notes after the results.", "values": {"is_altermagnet": true, "largest_spin_moment_within_a_sphere_μB": 0.37, "wave_type": "d", "mean_splitting_in_the_top_1_eV_of_filled_states_eV": 0.047, "mean_splitting_in_the_bottom_1_eV_of_empty_states_eV": 0.034, "largest_splitting_in_those_filled_states_eV": 0.316, "is_clearly_below_other_sorts_of_order": null, "best_other_order_less_best_altermagnet_meV_per_magnetic_atom": 1.1}, "structure": {"cell": {"a": 5.298, "b": 8.891, "c": 9.653, "beta": 95.99}, "sites": [["Ag", "4a", 0, 0, 0], ["Pt", "4e", 0, 0.3301, 0.25], ["Te", "4e", 0, 0.6638, 0.25], ["O", "8f", 0.118, 0.4991, 0.6407], ["O", "8f", 0.1608, 0.1855, 0.6392], ["O", "8f", 0.1728, 0.1797, 0.1353]], "relaxed_in": "r²SCAN", "starting_structure": "a calculated one from the Alexandria database"}, "ground_state": {"method": "r²SCAN", "program": "dft", "energy_above_hull_meV_per_atom": 0, "magnetic_order": "antiferromagnetic"}, "notes_on_the_results": {"notes": ["It is an altermagnet, of d-wave type. No translation or inversion takes one spin's atoms to the other's, but a twofold rotation does. So the two spins' bands are split, with a sign that changes across two surfaces through Γ. Of the orders that were searched, the best that isn't an altermagnet lies 1.1 meV per Ag higher. That compares the best order of each sort on the structure and k-points of the search's rougher runs, and so leaves out what each gains by relaxing. An order that alternates from cell to cell is no altermagnet. For each of the 5 distinct ways to double the cell, the one that is most like this order was also run, with no atom moved from this order's own relaxed structure. The lowest of those, which alternates across the (010) planes, lies 3.5 meV per Ag higher. The energy that is given for the best other order counts the lowest of the doubled cells too.", "The splittings leave out spin–orbit coupling, and are between each band and the same band of the other spin at its k-point. The largest splitting found in the top 1 eV of the filled states is 0.32 eV, between −0.41 and −0.09 eV from the valence top, at a point near k = (0.19, 0.62, −0.37). Bands are paired in order of energy, which understates a splitting where they cross. Here k is in the reciprocal axes of the conventional cell.", "Its class and wave type belong to the distorted crystal, and can be others in space group P-31c, with which the relaxation began.", "The remaining notes are on the crystal's structure and ground state.", "The crystal's relaxation began in space group P-31c with 18 atoms in the primitive cell, and didn't keep that symmetry.", "Without a U, the gap in r²SCAN of a compound with moments on an open d shell can be several times too narrow."]}, "run_times": {"this_property": ["r²SCAN single point, 6 runs (spin-polarised): from 18 s (18 atoms, 96 k-points) to 46 s (36 atoms, 48 k-points) on 16 vCPUs (AMD EPYC), summing to 3.0 min."]}}